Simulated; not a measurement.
{"formula": "Sr3C3Te", "space_group": "P-6m2", "property": "Raman spectrum", "method": {"name": "harmonic modes at Γ, from force constants, Born charges and Raman tensors by perturbation theory in r²SCAN, with Placzek's formula for a powder's areas at 532 nm and 300 K, off resonance", "program": "The DFT code, with our own scripts for the modes, their symmetries and their areas", "known_error": "In our tests on 40 insulators, half of 110 measured Raman lines were met within 1.4%, and nine in ten within 7%; the line of largest area was the one that is measured strongest in 8 of 10 crystals (whose spectra we took from memory), and no efficiency was set against a measured one."}, "notes": ["Strongest means of largest area. Widths aren't calculated, and a narrow line may stand taller.", "Only a few kinds of bond are examined in naming a mode's motion, so it may also stretch others.", "Stability away from Γ wasn't calculated.", "The values leave out spin–orbit coupling.", "The remaining notes are on the crystal's structure and ground state.", "The gap in r²SCAN is typically 20 to 30% too narrow, by our tests.", "With spin–orbit coupling a gap in r²SCAN is usually too narrow, so it needn't be nearer the real one than the gap without."], "caution": "Some of these results are doubtful; see the notes after them.", "values": {"lines_allowed_by_symmetry": 8, "strongest_line_cm-1": 150, "strongest_line_percent_of_area": 51, "strongest_line_efficiency_1e-9_per_cm_per_sr": 650, "total_efficiency_1e-9_per_cm_per_sr": 1300, "lines": [{"frequency_cm-1": 73, "symmetry": "E′", "area_percent_of_strongest": 8, "kinetic_energy_and_motion": "Sr 60%, Te 23%, C 17%"}, {"frequency_cm-1": 76, "symmetry": "E″", "area_percent_of_strongest": 17, "kinetic_energy_and_motion": "Sr 99%"}, {"frequency_cm-1": 107, "symmetry": "E′", "area_percent_of_strongest": 6, "kinetic_energy_and_motion": "Sr 52%, Te 47%"}, {"frequency_cm-1": 150, "symmetry": "E″", "area_percent_of_strongest": 100, "kinetic_energy_and_motion": "C 99%; turns C₃ groups"}, {"frequency_cm-1": 163, "symmetry": "A1′", "area_percent_of_strongest": 31, "kinetic_energy_and_motion": "Sr 100%"}, {"frequency_cm-1": 276, "symmetry": "E′", "area_percent_of_strongest": "<1", "kinetic_energy_and_motion": "C 75%, Sr 25%; shifts C₃ groups"}, {"frequency_cm-1": 689, "symmetry": "E′", "area_percent_of_strongest": 1, "kinetic_energy_and_motion": "C 98%; bends C₃ groups"}, {"frequency_cm-1": 1122, "symmetry": "A1′", "area_percent_of_strongest": 34, "kinetic_energy_and_motion": "C 100%; stretches C–C symmetrically"}], "optical_modes_by_where_symmetry_allows_them": {"Raman": "2A1′ + 2E″", "infrared": "4A2″", "Raman and infrared": "4E′"}, "mean_electronic_permittivity": 5.4}, "structure": {"cell": {"a": 4.425, "c": 10.023}, "sites": [["Sr", "1a", 0, 0, 0], ["Sr", "2h", "1/3", "2/3", 0.2923], ["C", "1e", "2/3", "1/3", 0], ["C", "2i", "2/3", "1/3", 0.1332], ["Te", "1b", 0, 0, 0.5]], "relaxed_in": "r²SCAN", "starting_structure": "a calculated one from the Open Quantum Materials Database"}, "ground_state": {"method": "r²SCAN", "program": "dft", "energy_above_hull_meV_per_atom": 87, "magnetic_order": "none"}, "notes_on_the_results": {"notes": ["For the three strongest lines, the sites with at least 15% of the kinetic energy are: C2 (99%) in the E″ line at 150 cm⁻¹; C2 (100%) in the A1′ line at 1122 cm⁻¹; Sr2 (100%) in the A1′ line at 163 cm⁻¹. An element's sites are numbered in the structure's order.", "With a least direct gap of only 1.89 eV in r²SCAN, the Raman strengths are rough, and in our test a gap of 1.2 eV gave ZnO the wrong strongest line. They grow fast as a gap narrows, so any error in the gap shows in them, and a laser of 2.33 eV that is near the real gap, or above it, gives other strengths, by resonance.", "Polar modes are given at their transverse frequencies, with only the Raman area that is scattered within about 15 cm⁻¹ of those. Their longitudinal and oblique waves scatter at other frequencies, up to 1728 cm⁻¹, and are left out of the lines, the total and the shares."]}, "run_times": {"this_property": ["r²SCAN DFPT Γ-point phonons, permittivity and Born charges with their ground state (7 atoms, 108 k-points, further k-points of its own for the field's response): 22 s on 16 vCPUs (Intel Xeon).", "r²SCAN DFPT Raman tensors and χ⁽²⁾ with their ground state (7 atoms, 75 k-points, 324-point k-mesh for the density and further k-points of its own for the field's response): 49 s on 16 vCPUs (Intel Xeon).", "Together these used 19 vCPU-minutes."]}}